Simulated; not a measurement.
{"formula": "SrGa2O4", "space_group": "P2_1/c", "property": "relaxed structure and ground state", "method": {"name": "revPBE+D3", "program": "dft", "in_general": "The crystal is relaxed with density functional theory in a plane-wave PAW code, using revPBE+D3, with spin. That is revPBE, a GGA functional, with the D3(BJ) correction for dispersion forces. DFT starts from a learned potential's guess (PET-MAD or PET-OMat) where that lies near the starting structure, and from the starting structure too where the guess goes far. A few collinear magnetic orders are tried wherever a moment survives, and the relaxation keeps the starting symmetry unless such an order lowers it. All this is at 0 K, for perfectly ordered crystals, without zero-point energy, spin–orbit coupling or a Hubbard U."}, "values": {"volume_Å3_per_atom": 14.57, "density_g_per_cm3": 4.74, "formation_energy_eV_per_atom": -2.21, "band_gap_eV": 3.24, "least_direct_gap_eV": 3.24, "magnetic_order": "none"}, "structure": {"cell": {"a": 8.377, "b": 9.05, "c": 10.792, "beta": 94.03}, "sites": [["Sr", "4e", 0.0065, 0.2099, 0.369], ["Sr", "4e", 0.4642, 0.7373, 0.1509], ["Ga", "4e", 0.1775, 0.056, 0.1392], ["Ga", "4e", 0.2229, 0.5637, 0.3703], ["Ga", "4e", 0.2936, 0.1076, 0.6203], ["Ga", "4e", 0.3033, 0.5947, 0.8899], ["O", "4e", 0.0227, 0.0163, 0.8216], ["O", "4e", 0.1469, 0.2451, 0.0764], ["O", "4e", 0.2132, 0.5652, 0.0413], ["O", "4e", 0.2252, 0.7491, 0.2912], ["O", "4e", 0.2664, 0.584, 0.5399], ["O", "4e", 0.2815, 0.0814, 0.2991], ["O", "4e", 0.3576, 0.057, 0.7847], ["O", "4e", 0.4898, 0.1637, 0.5642]], "relaxed_in": "revPBE+D3", "starting_structure": "a calculated one from the Materials Project", "before_relaxation": {"space_group": "P2_1/c", "cell": {"a": 8.396, "b": 9.012, "c": 10.71, "beta": 94}, "sites": [["Sr", "4e", 0.0044, 0.2119, 0.3685], ["Sr", "4e", 0.4641, 0.7375, 0.1508], ["Ga", "4e", 0.1777, 0.056, 0.1397], ["Ga", "4e", 0.2207, 0.5647, 0.3697], ["Ga", "4e", 0.2938, 0.1075, 0.6202], ["Ga", "4e", 0.3044, 0.5945, 0.8899], ["O", "4e", 0.0214, 0.0114, 0.8202], ["O", "4e", 0.1514, 0.244, 0.0754], ["O", "4e", 0.2165, 0.5652, 0.0418], ["O", "4e", 0.2265, 0.7496, 0.2922], ["O", "4e", 0.2607, 0.5858, 0.5396], ["O", "4e", 0.2828, 0.0796, 0.2981], ["O", "4e", 0.3519, 0.0588, 0.7857], ["O", "4e", 0.49, 0.1609, 0.5663]]}}, "notes_on_the_results": {"notes": ["Relaxed SrGa₂O₄: space group P2_1/c, 56 atoms in the primitive cell, 14.57 Å³ per atom, 4.74 g/cm³", "Neighbours: Sr1 has 7 O at 2.49 to 3.16 Å [2 more O at 3.46 to 3.49 Å]. Sr2 has 8 O (6 at 2.46 to 2.81 and 2 at 3.19 to 3.20 Å) [2 more O at 3.76 to 3.87 Å]. Ga1, Ga2, Ga3 and Ga4 have 4 O at 1.85 to 1.89 Å [GaO₄ tetrahedron, angles 100 to 124°]. O1 and O3 have 2 Ga at 1.87 to 1.88 Å (111 to 127° apart) and 2 Sr (1 at 2.51 to 2.54 and 1 at 2.81 to 2.90 Å). O2 has 2 Ga at 1.85 Å (120° apart) and 1 Sr at 2.49 Å. O4 and O6 have 2 Ga at 1.86 to 1.89 Å (113 to 116° apart) and 2 Sr at 2.53 to 2.73 Å. O5, O7 and O8 have 2 Ga at 1.85 to 1.88 Å (116 to 130° apart) and 2 Sr (1 at 2.46 to 2.55 and 1 at 3.16 to 3.20 Å). The shortest Ga–Ga distance is 3.09 Å, Sr–Ga 3.26 Å and Sr–Sr 3.94 Å.", "Formation energy: −2.210 eV per atom, from fcc Sr (space group Fm-3m), α-Ga (space group Cmce) and O₂ molecules.", "Magnetism: no moments survive from a start with parallel spins.", "Band gap (revPBE+D3): 3.24 eV, direct, at Γ."]}, "run_times": {"this_calculation": ["The learned potential PET-MAD, first guess at the structure, which DFT may not use (56 atoms): 24 s on 4 vCPUs (Intel Xeon).", "revPBE+D3 single point, 2 runs (56 atoms): 12 s (12 k-points, spin-polarised) and 15 s (54 k-points) on 16 vCPUs (AMD EPYC).", "revPBE+D3 relaxation (56 atoms, 12 k-points, 6 steps): 23 s on 16 vCPUs (AMD EPYC).", "revPBE+D3 single point with band energies, 2 runs (56 atoms, 12 k-points): 23 s (bands at 5 k-points) and 52 s (bands at 59 k-points) on 16 vCPUs (AMD EPYC).", "s-dftd3, D3 dispersion energies at several volumes (56 atoms): 1 s on 4 vCPUs (AMD EPYC).", "Together these used 35 vCPU-minutes."]}}